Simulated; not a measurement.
{"formula": "NpF5", "space_group": "I4/m", "property": "relaxed structure and formation energy", "method": {"name": "r²SCAN+rVV10", "program": "dft", "known_error": "On compounds of Pa to Cm in our tests, with or without rVV10, it missed over 50 measured formation enthalpies by 0.07 to 0.08 eV per atom and 147 volumes by 2.2% on average."}, "notes": ["A learned potential took the relaxation's first steps, and DFT finished it. No distortion of lower symmetry was looked for, except any that an order of spins or orbitals brings, so the crystal may be unstable against one.", "The hull is built from a list of measured and predicted phases of these elements, in the same method. Most of those were relaxed by a learned potential and then loosely by DFT, which in a few left the potential's cell as it was.", "In our tests the cohesive energies of Th to Cm missed by up to 1 eV per atom.", "A label such as F1 counts that element's sites, in the structure's order.", "The formation energy is relative to α-Np and F₂ molecules.", "The relaxed crystal is itself among the listed phases, one from the Materials Project.", "A partly filled 5f shell has several states in r²SCAN, and a calculation can end in one that is up to 0.1 eV per atom above the lowest, with another gap and another ranking of the magnetic orders.", "The moments on neptunium are the spins alone, without the orbital moment, which opposes the spin and is usually as large or larger. The real moments on neptunium, and their order, may be quite different, or they may vanish.", "Neptunium has no stable isotope, so this crystal is radioactive.", "Its gap is called direct or indirect in the zone of the magnetic cell, which is twice as large as the crystal's primitive cell and folds its bands. r²SCAN puts the filled 5f levels of neptunium too high and the empty ones too low, so the real gap may be much wider than r²SCAN's, as it was by 1.5 to 2 eV in our tests of three dioxides.", "r²SCAN+rVV10 can choose the wrong magnetic order, or give one to a crystal that really has none."], "caution": "Some of these results are doubtful; see the notes after them.", "structure": {"cell": {"a": 6.332, "c": 4.464}, "sites": [["Np", "2a", 0, 0, 0], ["F", "2b", 0, 0, 0.5], ["F", "8h", 0.1107, 0.2969, 0]], "relaxed_in": "r²SCAN+rVV10", "before_relaxation": {"source": "a calculated one from the Alexandria database", "space_group": "I4/m", "cell": {"a": 6.872, "c": 4.496}, "sites": [["Np", "2a", 0, 0, 0], ["F", "2b", 0, 0, 0.5], ["F", "8h", 0.1008, 0.2756, 0]]}}, "values": {"formation_energy_eV_per_atom": -3.571, "energy_above_hull_meV_per_atom": 22, "cohesive_energy_eV_per_atom": 5.13, "band_gap_eV": 1.47, "gap_is_direct": false, "least_direct_gap_eV": 1.48, "density_g_per_cm3": 6.16, "volume_Å3_per_atom": 14.92, "magnetic_order": "antiferromagnetic", "kind_of_order_is_decided_in_this_method": true, "net_moment_μB_per_formula_unit": 0.0, "dimensions_of_bonding": 1, "is_polar": false, "nearest_neighbours_Å": {"Np–F": 2.01}, "neighbours": {"Np": "6 F (4 at 2.01 and 2 at 2.23 Å) [NpF₆ octahedron, uneven bonds]", "F1": "2 Np at 2.23 Å (180° apart)", "F2": "1 Np at 2.01 Å"}, "lowest_mixture_of_other_formulas": [{"formula": "Np2F9", "space_group": "I-43m", "share_of_atoms": 0.611, "formation_energy_eV_per_atom": -3.777, "structure_is_by_analogy": true}, {"formula": "NpF6", "space_group": "Pnma", "share_of_atoms": 0.389, "formation_energy_eV_per_atom": -3.305, "structure_is_from": "the Materials Project"}], "energy_above_that_mixture_meV_per_atom": 22}, "notes_on_the_results": {"notes": ["Through its 6 F, Np shares corners with 2 Np (Np–F–Np 180°).", "The strongest bonds, judged by their lengths, form chains, and the shortest contact between those is F–F at 2.78 Å.", "Learned potentials relaxed some other structures of this formula and put them higher, and DFT didn't calculate them, so one may still be lower. The nearest is in space group I-42d, and is estimated to lie about 20 meV per atom higher.", "In its magnetic order, a distortion strains the crystal by up to 1.3% and shifts atoms by up to 0.02 Å, which is averaged out in the structure that is given.", "Its bands and formation energy have no values with spin–orbit coupling, since the further runs for that didn't find the crystal's gap again, even without the coupling. In r²SCAN+rVV10 their gaps are 1.42 eV with it and 1.39 eV without it, on their own k-mesh."]}, "run_times": {"relaxation_and_ground_state": ["The learned potential PET-OMat, first guess at the structure, which DFT may not use (6 atoms): 7 s on 4 vCPUs (Intel Xeon).", "r²SCAN+rVV10 single point, 9 runs (6 atoms): from 10 s (320 k-points, light settings) to 63 s (256 k-points, spin-polarised, light settings) on 4 vCPUs, summing to 5.3 min.", "r²SCAN+rVV10 single point, 25 runs (spin-polarised): from 8 s (6 atoms, 96 k-points) to 93 s (12 atoms, 128 k-points, light settings) on 16 vCPUs, summing to 11 min.", "r²SCAN+rVV10 relaxation, 8 runs (spin-polarised): from 36 s (12 atoms, 240 k-points, 2 steps) to 4.0 min (12 atoms, 72 k-points, 14 steps) on 16 vCPUs, summing to 13 min.", "r²SCAN+rVV10 single point with band energies, 5 runs (12 atoms, spin-polarised): from 31 s (240 k-points, bands at 38 k-points) to 95 s (240 k-points, bands at 203 k-points) on 16 vCPUs, summing to 5.3 min.", "r²SCAN+rVV10+SOC single point with band energies (12 atoms, 40 k-points, bands at 13 k-points): 2.4 min on 16 vCPUs (Intel Xeon).", "Together these used 8.9 vCPU-hours."]}}